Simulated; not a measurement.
{"material": "amorphous Ga₂O₃", "defect": "Te in place of Ga", "method": "These results are calculated by density functional theory, in the hybrid HSE06 unless a key names another functional. The film is modelled by 6 periodic cells, with no surface, which were chosen from 8 for a low energy and a wide gap. First the learned potential PET-MAD-S 1.6 quenched them from the melt at about 50 K/ps, with springs to keep hot anions from pairing. r²SCAN then aged each by keeping whichever of over 100 local disturbances lowered it, and r²SCAN+rVV10 relaxed it to zero stress. Plain r²SCAN then relaxed its atoms once more. Each site is a random Ga atom of a cell. The film only relaxes about the defect, and isn't melted or annealed with it, so an impurity that was there during growth may be bonded otherwise. Our plane-wave PAW DFT code relaxed each charge at fixed volume and spin, first in r²SCAN (500 eV) from distorted starts and from the neighbouring charges' structures, and then in HSE06 (450 eV) from the best of those, at the k-point (¼, ¼, ¼), with Γ too for the band edges. Spin–orbit coupling and zero-point motion are left out. Charged cells have Kumagai and Oba's correction, and vertical levels that of Gake et al., both in our own code, with the film's dielectric constants from perturbation theory in r²SCAN, at Γ in one to three of its cells.", "known_error": "In our tests, mostly on vacancies, H and main-group guests in oxides and nitrides, a site's thermodynamic level in HSE06 moved by 0.05 eV in VASP at the same structures (root mean square), by 0.2 in a cell four times as large, and by 0.2 with 60% more starts, which moved a mean of six sites by 0.1. Most hardly moved, and a few by 1 eV or more. Those starts moved HSE06's vertical levels by 0.4 eV, and formation energies in both HSE06 and r²SCAN by 0.2, apart from two sites in Si₃N₄. Where we compared them, HSE06's gaps of such cells lay from about 1.5 eV under measured ones (SiO₂ and AlN) to about 1 over (Nb₂O₅), so whether a level near an edge is in a real film's gap isn't settled.", "check_against_measurements": "In HSE06, eleven vertical levels in amorphous oxides were 0.9 eV from measured absorption, photoemission and detrapping energies (root mean square), which misses our bar of 0.6, though an absorption also has the attraction that these leave out. The error in a change was 1.2 eV, against 2.1 for predicting none. HSE06's thermodynamic levels in two silicate glasses failed against redox potentials in melts: under 80% of pairs were in order, and changes were worse than predicting none. A melt compensates each charge and these cells don't, and the errors follow the defect's charge, by about 1 eV for each unit.", "definitions": "A level is the Fermi level at which two relaxed charges are equal in energy, whatever barrier lies between them. A vertical level keeps the atoms of its first charge, and has no attraction between electron and hole. Each method's edges are its own highest filled and lowest empty levels of the same cell with nothing added. They can be tail states, and they and the film's own traps can lie on the miscoordinated atoms that a fast quench leaves. U is the level at which a charge gains an electron less that at which it loses one. It is given only at sites where every carrier is on or beside the defect, and the spin on the Te changes in both steps with no bond between anions made or broken, so its mean needn't be the difference of the mean levels. A carrier counts as spread if under about half of it lies in a sphere of 15 atoms' volume. So small a cell can't hold a shallow, hydrogen-like state. A state with no unpaired electron is spin-restricted. Each method has its own state of each charge, which is the lowest that it found, except that one with a spread carrier has to be 0.7 eV lower to count, and one with a carrier trapped elsewhere 0.5 eV. Charges that weren't tried can be lower, as the film itself can trap further carriers. A bond is any contact within 0.45 Å of the covalent radii's sum that no third atom bridges at over 80°. Formation energies have the Fermi level at the method's own valence edge, and exchange atoms with trigonal Te and α-Ga. They leave out what the glass itself gained, where undoing the defect shows a gain. If the Te held all the change, its formal valence would be the charge plus 3. An atom's spin or share is that in its Voronoi cell.", "charges_tried": ["+3", "+2", "+1", "0"], "site": "6 of 6", "place_angstrom": [3.41, 2.12, 11.18], "bonds_of_the_Ga_that_was_there_in_r2scan": "O at 1.81, O at 1.81, O at 1.85, O at 1.96 Å", "the_host_cells_atoms_by_number_of_bonds_in_r2scan": {"Ga": {"4": 22, "5": 18, "6": 2}, "O": {"2": 3, "3": 56, "4": 4}}, "structure_before_relaxing_made_from_the_r2scan_host": {"lattice_angstrom": [[10.767, -0.296, 0.068], [-0.297, 10.896, -0.041], [0.068, -0.041, 10.843]], "positions_angstrom": {"Ga1": [1.14, 9.29, 4.59], "Ga2": [8.13, 7.17, 9.25], "Ga3": [4.79, 4.86, 0.23], "Ga4": [2.76, 0.01, 2.78], "Ga5": [1.93, 0.48, 8.75], "Ga6": [10.46, 2.01, 8.88], "Ga7": [9.62, 10.47, 2.36], "Ga8": [2.63, 6.65, 9.75], "Ga9": [4.43, 1.13, 6.6], "Ga10": [5.37, 4.27, 3.19], "Ga11": [-0.05, 8.77, 7.74], "Ga12": [5.37, 4.88, 6.39], "Ga13": [1.69, 6.55, 6.71], "Ga14": [8.33, 4.07, 7.97], "Ga15": [5.57, 1.28, 2.25], "Ga16": [6.08, 7.31, 3.98], "Ga17": [6.95, 11.04, 4.67], "Ga18": [4.02, 10.32, 0.0], "Ga19": [9.45, 6.31, 5.85], "Ga20": [8.25, 4.19, 0.0], "Ga21": [6.28, 8.05, 6.69], "Ga22": [5.65, 3.15, 8.64], "Ga23": [2.65, 7.14, 3.75], "Ga24": [8.39, 2.48, 2.87], "Ga25": [9.33, 2.96, 5.45], "Ga26": [10.01, 5.32, 2.82], "Ga27": [4.48, 9.49, 4.92], "Ga28": [5.53, 7.92, 10.11], "Ga29": [7.33, 6.42, 1.52], "Ga30": [8.85, 9.33, 5.57], "Ga31": [0.51, 1.8, 3.92], "Ga32": [7.67, 0.89, 7.79], "Ga33": [1.18, 8.7, 1.13], "Ga34": [2.63, 3.78, 7.97], "Ga35": [0.85, 4.3, 10.81], "Ga36": [6.8, 9.46, 1.71], "Ga37": [7.45, 1.35, 10.71], "Ga38": [3.2, 9.1, 7.88], "Ga39": [9.34, 10.01, 10.29], "Ga40": [2.76, 3.79, 5.13], "Ga41": [2.18, 4.18, 2.38], "O42": [0.66, 10.89, 3.37], "O43": [6.39, 8.95, 4.95], "O44": [4.17, 9.08, 9.45], "O45": [4.62, 4.16, 4.86], "O46": [1.85, 3.05, 0.83], "O47": [8.11, 0.2, 9.44], "O48": [8.92, 5.49, 1.32], "O49": [6.5, -0.11, 2.95], "O50": [2.04, 2.83, 3.69], "O51": [9.03, 2.27, 7.66], "O52": [2.38, 5.37, 3.85], "O53": [0.07, 2.28, 5.57], "O54": [6.5, 7.65, 8.47], "O55": [3.31, 2.58, 6.48], "O56": [-0.04, 7.01, 7.15], "O57": [5.67, 0.92, 0.41], "O58": [4.03, 4.42, 1.88], "O59": [1.33, 8.23, 2.96], "O60": [5.92, 6.48, 5.75], "O61": [3.74, 1.43, 2.11], "O62": [6.7, 3.9, 7.17], "O63": [8.67, 10.06, 3.92], "O64": [8.17, 10.5, 0.97], "O65": [7.73, 10.59, 6.42], "O66": [5.39, 0.42, 5.21], "O67": [0.04, 0.58, 9.38], "O68": [8.01, 1.86, 4.66], "O69": [8.22, 2.55, 1.02], "O70": [10.43, 9.47, 0.98], "O71": [10.1, 3.4, 10.07], "O72": [6.35, 2.79, 2.83], "O73": [1.39, 9.46, 8.58], "O74": [2.65, 9.86, 1.26], "O75": [4.5, 3.23, 10.19], "O76": [6.45, 5.7, 3.11], "O77": [9.35, 8.56, 9.07], "O78": [8.32, 7.74, 6.36], "O79": [4.35, 6.46, 10.46], "O80": [1.32, 7.36, -0.02], "O81": [1.92, 4.76, 6.51], "O82": [9.19, 4.58, 6.39], "O83": [7.26, 7.95, 2.61], "O84": [0.71, 5.12, 1.68], "O85": [3.22, 0.03, 7.41], "O86": [4.56, 8.86, 6.66], "O87": [2.82, 10.2, 4.4], "O88": [4.4, 4.49, 7.96], "O89": [2.01, 4.9, 9.48], "O90": [1.53, 2.37, 8.52], "O91": [10.02, 1.42, 2.63], "O92": [5.3, 9.14, 0.75], "O93": [4.32, 7.93, 3.7], "O94": [5.84, 1.42, 7.87], "O95": [7.25, 7.6, 0.01], "O96": [9.37, 3.82, 3.69], "O97": [3.19, 0.66, 10.14], "O98": [7.31, 2.98, 9.57], "O99": [10.65, 9.31, 6.05], "O100": [2.78, 7.21, 8.01], "O101": [6.56, 5.01, 0.49], "O102": [8.53, 5.39, 9.23], "O103": [2.04, 7.79, 5.41], "O104": [9.96, 6.56, 4.15], "Te105": [3.41, 2.12, 11.18]}}, "gap_in_hse06_ev": 3.7, "gap_in_r2scan_ev": 2.48, "levels": [{"charges": "+3/+2", "above_valence_edge_in_hse06_ev": 2.62, "below_conduction_edge_in_hse06_ev": 1.08, "above_valence_edge_in_r2scan_ev": 1.61}, {"charges": "+2/+1", "above_valence_edge_in_hse06_ev": 1.49, "below_conduction_edge_in_hse06_ev": 2.21, "above_valence_edge_in_r2scan_ev": 0.75}, {"charges": "+1/0", "above_valence_edge_in_hse06_ev": 3.85, "below_conduction_edge_in_hse06_ev": -0.16, "above_valence_edge_in_r2scan_ev": 2.86, "notes_on_hse06": ["Here it lies above the conduction edge, so charge 0 is at best metastable.", "Here the spin changes on the atoms beside the Te, and hardly on the Te itself."]}, {"charges": "+3/+1", "above_valence_edge_in_hse06_ev": 2.05, "below_conduction_edge_in_hse06_ev": 1.64, "above_valence_edge_in_r2scan_ev": 1.18}], "vertical_levels": [{"from_charge": "+2", "to_charge": "+3", "above_valence_edge_in_hse06_ev": 0.74, "below_conduction_edge_in_hse06_ev": 2.95}, {"from_charge": "+2", "to_charge": "+1", "above_valence_edge_in_hse06_ev": 3.23, "below_conduction_edge_in_hse06_ev": 0.46}, {"from_charge": "+1", "to_charge": "+2", "above_valence_edge_in_hse06_ev": -0.05, "below_conduction_edge_in_hse06_ev": 3.75, "notes_on_hse06": ["Here it lies within the valence band."]}, {"from_charge": "0", "to_charge": "+1", "above_valence_edge_in_hse06_ev": 2.04, "below_conduction_edge_in_hse06_ev": 1.66}], "u_by_charge_in_hse06_ev": {"+2": -1.13}, "states_in_hse06": [{"charge": "+3", "unpaired_electrons": 0, "lowest_of_the_charges_tried_at_fermi_levels": "below 2.05 eV", "formation_energy_in_r2scan_ev": 0.0, "correction_included_in_hse06_ev": 1.4, "bonds_of_the_added_Te": "O at 1.83, O at 1.91, O at 1.92, O at 1.94, O at 1.95, O at 1.99 Å", "unpaired_electrons_tried_in_either_method": [0], "starts": {"HSE06": 1, "r²SCAN": 16}, "largest_force_ev_per_angstrom": 0.014, "relaxed_positions_of_atoms_that_moved_over_0.15_angstrom": {"Ga1": [1.54, 9.93, 5.42], "Ga3": [4.74, 5.12, 0.28], "Ga4": [2.56, -0.93, 2.61], "Ga5": [1.65, 0.6, 9.34], "Ga6": [10.37, 2.12, 9.11], "Ga7": [9.48, 10.24, 2.4], "Ga8": [2.65, 6.58, 9.53], "Ga10": [5.19, 4.35, 3.14], "Ga11": [0.04, 8.84, 7.93], "Ga13": [1.7, 6.68, 6.56], "Ga14": [8.39, 4.12, 7.8], "Ga15": [4.88, 0.83, 3.38], "Ga16": [6.21, 7.07, 4.03], "Ga17": [7.05, 11.23, 4.64], "Ga18": [3.88, 10.24, 0.01], "Ga21": [6.42, 8.0, 6.67], "Ga23": [2.53, 7.08, 3.69], "Ga24": [8.93, 2.29, 2.69], "Ga25": [9.51, 3.05, 5.24], "Ga27": [4.47, 8.94, 4.92], "Ga28": [5.58, 8.06, 10.05], "Ga30": [8.96, 9.53, 5.74], "Ga31": [0.8, 1.65, 3.89], "Ga33": [0.9, 8.38, 0.83], "Ga35": [0.59, 5.08, 10.63], "Ga36": [6.6, 9.47, 1.86], "Ga37": [7.3, 1.33, 10.87], "Ga39": [9.1, 9.99, 10.38], "O42": [1.01, 10.71, 3.81], "O44": [4.34, 9.32, 9.31], "O46": [2.32, 2.96, 0.99], "O47": [7.94, 0.16, 9.55], "O50": [2.22, 2.82, 3.67], "O51": [9.01, 2.3, 7.83], "O52": [2.09, 5.36, 3.96], "O55": [3.16, 2.56, 6.51], "O56": [0.0, 7.15, 7.08], "O57": [5.43, 0.96, 0.33], "O58": [3.9, 5.02, 1.93], "O59": [1.58, 8.15, 2.57], "O60": [6.16, 6.35, 5.82], "O61": [3.55, 0.69, 2.03], "O64": [8.02, 10.49, 1.1], "O65": [7.66, 10.77, 6.4], "O66": [5.5, 1.07, 5.1], "O67": [-0.15, 0.73, 9.86], "O68": [8.13, 2.02, 4.36], "O69": [8.04, 2.58, 1.16], "O70": [10.18, 9.17, 1.06], "O71": [10.06, 3.58, 10.22], "O72": [5.02, 2.62, 2.37], "O73": [1.48, 9.75, 8.7], "O74": [2.24, 9.66, 0.71], "O75": [4.58, 3.36, 10.37], "O76": [6.6, 5.47, 3.12], "O78": [8.41, 7.87, 6.35], "O79": [4.31, 6.63, 10.3], "O80": [0.96, 7.03, -0.4], "O82": [9.23, 4.62, 6.23], "O85": [3.14, -0.27, 6.65], "O86": [4.65, 8.72, 6.7], "O87": [3.53, 10.13, 3.93], "O90": [1.4, 2.31, 8.59], "O91": [10.37, 1.11, 2.53], "O92": [5.16, 9.13, 0.8], "O93": [4.34, 7.43, 3.81], "O94": [5.69, 1.38, 7.91], "O96": [9.83, 3.69, 3.48], "O97": [3.26, 0.91, 10.23], "O98": [7.21, 2.88, 9.7], "O99": [10.68, 9.59, 6.43], "O100": [2.61, 7.44, 7.96], "O103": [2.07, 8.05, 5.31], "Te105": [4.0, 2.05, 11.63]}}, {"charge": "+2", "unpaired_electrons": 1, "carriers": "on or beside the defect", "formation_energy_in_r2scan_ev": 1.61, "correction_included_in_hse06_ev": 0.67, "bonds_of_the_added_Te": "O at 1.90, O at 1.94, O at 2.01, O at 2.04, O at 2.08, O at 2.38 Å", "atoms_with_most_spin": [{"atom": "Te105", "spin": 0.24}, {"atom": "O46", "spin": 0.2, "from_the_added_atom_angstrom": 1.9, "bonds": "Te at 1.90, Ga at 1.92 Å"}, {"atom": "O72", "spin": 0.17, "from_the_added_atom_angstrom": 2.4, "bonds": "Ga at 1.81, Ga at 1.84, Te at 2.38 Å"}, {"atom": "O75", "spin": 0.12, "from_the_added_atom_angstrom": 2.0, "bonds": "Ga at 1.88, Ga at 1.95, Te at 2.01 Å"}], "other_minima": [{"uncorrected_energy_over_this_in_hse06_ev": 0.13, "unpaired_electrons": 1}], "unpaired_electrons_tried_in_either_method": [1], "starts": {"HSE06": 2, "r²SCAN": 18}, "largest_force_ev_per_angstrom": 0.026, "relaxed_positions_of_atoms_that_moved_over_0.15_angstrom": {"Ga1": [1.66, 9.92, 5.36], "Ga3": [4.76, 5.06, 0.23], "Ga4": [2.57, -0.88, 2.62], "Ga5": [1.67, 0.58, 9.31], "Ga6": [10.4, 2.12, 9.1], "Ga7": [9.57, 10.22, 2.43], "Ga8": [2.67, 6.57, 9.54], "Ga11": [0.07, 8.82, 7.94], "Ga13": [1.69, 6.64, 6.58], "Ga14": [8.39, 4.12, 7.82], "Ga15": [5.01, 0.98, 3.36], "Ga16": [6.23, 7.11, 4.02], "Ga21": [6.47, 8.06, 6.68], "Ga24": [8.86, 2.24, 2.71], "Ga25": [9.46, 3.01, 5.25], "Ga27": [4.52, 9.01, 4.93], "Ga30": [9.07, 9.54, 5.77], "Ga31": [0.79, 1.66, 3.88], "Ga33": [0.97, 8.38, 0.84], "Ga35": [0.62, 5.05, 10.65], "Ga36": [6.65, 9.46, 1.83], "Ga37": [7.25, 1.35, 10.83], "Ga39": [9.14, 10.0, 10.41], "O42": [0.91, 10.7, 3.76], "O44": [4.35, 9.3, 9.34], "O45": [4.55, 4.31, 4.87], "O46": [2.12, 2.95, 0.94], "O47": [7.96, 0.18, 9.56], "O50": [2.22, 2.82, 3.67], "O51": [9.02, 2.31, 7.83], "O52": [2.14, 5.36, 3.93], "O57": [5.44, 0.91, 0.31], "O58": [3.93, 4.89, 1.89], "O59": [1.62, 8.16, 2.58], "O60": [6.21, 6.42, 5.81], "O61": [3.61, 0.67, 2.15], "O63": [8.73, 10.06, 4.06], "O64": [8.08, 10.45, 1.13], "O66": [5.49, 0.86, 5.14], "O67": [-0.12, 0.73, 9.83], "O68": [8.1, 1.91, 4.39], "O69": [8.06, 2.55, 1.13], "O70": [10.25, 9.18, 1.06], "O71": [10.07, 3.58, 10.21], "O72": [5.32, 2.62, 2.57], "O73": [1.49, 9.69, 8.76], "O74": [2.31, 9.66, 0.73], "O75": [4.5, 3.4, 10.18], "O76": [6.61, 5.52, 3.13], "O78": [8.45, 7.89, 6.36], "O79": [4.33, 6.6, 10.31], "O80": [1.01, 7.02, -0.37], "O82": [9.22, 4.6, 6.23], "O85": [3.11, -0.25, 6.77], "O86": [4.68, 8.74, 6.72], "O87": [3.29, 10.08, 4.16], "O91": [10.35, 1.12, 2.53], "O93": [4.37, 7.5, 3.81], "O96": [9.72, 3.67, 3.49], "O97": [3.24, 0.89, 10.25], "O98": [7.21, 2.91, 9.67], "O99": [10.78, 9.56, 6.43], "O100": [2.64, 7.41, 7.95], "O103": [2.05, 7.98, 5.34], "Te105": [3.9, 2.11, 11.61]}}, {"charge": "+1", "unpaired_electrons": 0, "carriers": "on or beside the defect", "lowest_of_the_charges_tried_at_fermi_levels": "above 2.05 eV", "formation_energy_in_r2scan_ev": 2.36, "correction_included_in_hse06_ev": 0.23, "bonds_of_the_added_Te": "O at 1.89, O at 1.97, O at 2.02, O at 2.13, O at 2.32 Å", "other_minima": [{"uncorrected_energy_over_this_in_hse06_ev": 0.32, "unpaired_electrons": 0}], "unpaired_electrons_tried_in_either_method": [0, 2], "starts": {"HSE06": 2, "r²SCAN": 46}, "largest_force_ev_per_angstrom": 0.023, "relaxed_positions_of_atoms_that_moved_over_0.15_angstrom": {"Ga1": [1.1, 9.25, 4.74], "Ga3": [4.82, 5.01, 0.18], "Ga4": [2.69, -0.59, 2.77], "Ga11": [0.03, 8.72, 7.9], "Ga15": [5.34, 1.17, 3.34], "Ga17": [7.17, 10.87, 4.68], "Ga22": [5.71, 3.22, 8.52], "Ga30": [8.95, 9.29, 5.74], "Ga31": [0.63, 1.74, 3.82], "Ga33": [1.05, 8.53, 1.01], "O46": [2.02, 3.14, 0.69], "O49": [6.73, 0.01, 2.99], "O50": [2.16, 2.8, 3.55], "O53": [0.17, 2.34, 5.43], "O57": [5.48, 0.97, 0.16], "O58": [4.03, 4.67, 1.84], "O59": [1.45, 8.32, 2.92], "O61": [3.91, 0.69, 2.36], "O62": [6.74, 4.04, 7.14], "O63": [8.79, 9.95, 4.04], "O66": [5.31, 0.49, 5.11], "O70": [10.35, 9.33, 1.0], "O72": [6.15, 2.72, 2.9], "O73": [1.43, 9.51, 8.73], "O74": [2.52, 9.65, 1.02], "O75": [4.51, 3.39, 10.05], "O80": [1.2, 7.13, -0.07], "O85": [3.26, 0.11, 7.58], "O87": [2.77, 10.09, 4.55], "O94": [5.87, 1.5, 7.74], "O97": [3.13, 0.82, 10.35], "O99": [10.72, 9.31, 6.24], "Te105": [3.87, 2.16, 11.45]}}, {"charge": "0", "unpaired_electrons": 1, "carriers": "on or beside the defect", "formation_energy_in_r2scan_ev": 5.23, "bonds_of_the_added_Te": "O at 1.92, O at 1.95, O at 2.01, O at 2.14, O at 2.48, Ga at 2.81 Å", "atoms_with_most_spin": [{"atom": "Ga3", "spin": 0.39, "from_the_added_atom_angstrom": 2.8, "bonds": "O at 1.80, O at 1.84, O at 1.91, Te at 2.81 Å"}, {"atom": "Te105", "spin": 0.15}], "other_minima": [{"uncorrected_energy_over_this_in_hse06_ev": 0.14, "unpaired_electrons": 1}], "unpaired_electrons_tried_in_either_method": [1], "starts": {"HSE06": 2, "r²SCAN": 27}, "largest_force_ev_per_angstrom": 0.016, "relaxed_positions_of_atoms_that_moved_over_0.15_angstrom": {"Ga4": [2.72, -0.18, 2.79], "Ga15": [5.37, 1.26, 3.3], "Ga17": [7.15, 10.87, 4.64], "Ga22": [5.63, 3.17, 8.37], "Ga24": [8.29, 2.36, 2.82], "Ga30": [8.99, 9.29, 5.65], "Ga37": [7.25, 1.41, 10.64], "O45": [4.57, 4.32, 4.81], "O46": [2.02, 3.11, 0.68], "O49": [6.72, 0.06, 2.92], "O52": [2.23, 5.33, 3.87], "O57": [5.43, 0.95, 0.03], "O58": [4.01, 4.72, 1.95], "O61": [3.86, 1.13, 2.34], "O62": [6.73, 3.96, 7.0], "O63": [8.77, 9.96, 3.97], "O66": [5.3, 0.49, 5.04], "O69": [8.07, 2.54, 0.98], "O72": [6.24, 2.8, 2.93], "O74": [2.66, 9.64, 1.3], "O75": [3.98, 2.56, 9.11], "O88": [4.46, 4.66, 7.89], "O90": [1.42, 2.35, 8.4], "O94": [5.96, 1.44, 7.61], "O96": [9.24, 3.76, 3.62], "O97": [2.93, 0.67, 10.46], "O98": [7.12, 3.04, 9.54], "Te105": [3.87, 2.28, 11.01]}}]}